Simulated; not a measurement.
{"material": "amorphous Sn₀.₉Zr₀.₁O₂ on monolayer MoSe₂", "family": "amorphous insulators on monolayer channels", "design": {"channel": "MoSe2", "host": "Sn", "guest": "Zr", "share": 0.1, "nitrogen": 0}, "what": "one periodic stack of amorphous Sn₀.₉Zr₀.₁O₂ and monolayer MoSe₂, with two interfaces", "formula": "Mo12Sn39Zr4H8O90Se24", "method": "A stack is periodic, with one perfect trigonal prismatic sheet of 12 formula units between the two faces of a film of the insulator. The film was melted and quenched alone by the learned potential PET-MAD, with every mass set to 25 u, and four hydrogens on each face, which extra anions balance (two H₂O in an oxide). Restraints kept it within 21 Å, the anions apart, and each hydrogen on an anion near its face. That potential, with D3's dispersion, laid the sheet on the film and set the stack's height. Then r²SCAN+rVV10 relaxed its atoms for up to about eight steps at Γ, and r²SCAN at one other k-point lined up the sheet and the film's middle by the potentials at their atoms. The insulator's edges are medians over 6 cells of the glass alone, which PET-MAD quenched and r²SCAN relaxed. They are from PBE0 with 1/ε∞ of exact exchange, in one snapshot of PET-MAD's zero-point and 300 K vibrations. The sheet is cut from the 2H crystal, as r²SCAN+rVV10 relaxes that. Its edges are the free sheet's in HSE06, each moved as spin–orbit coupling moves r²SCAN's. The code is our DFT code, but for the crystal, the spin–orbit shifts and the glass's ε∞, which are VASP's.", "check_against_measurements": {"summary": "This method failed its check, against 20 barriers for holes by photoemission on MoS₂ and WS₂ of one or more layers. A change of insulator was 1.31 eV off (root mean square), where 0.5 was allowed and predicting no change gives 1.28. The values were 1.0 eV off, and the worst, one each of TiO₂ and ZnO, 2.5 eV. Three changes of channel on silica were 0.95 eV off, against 0.57. Six conduction edges by internal photoemission were from 0.4 eV too low to 1.4 eV too high. These figures are from before hydrogen was tethered to the anions in the melt. The channel's gap, which the barrier for electrons subtracts, is unchecked, as are the density, the permittivity and the bonds.", "properties": {}}, "caveats": ["The barriers rest on the dipoles of the film's faces, which the potential and the assumed amount of hydrogen set, and the standard errors leave that out. The potential feels no long-range field, and nothing keeps a film unpolarised. So a stack's barriers are for the film's middle, between faces whose own can differ by 2 eV. An insulator that is grown on a sheet may meet it quite differently, and its screening of the sheet's gap isn't included.", "A stack has a gap if r²SCAN gives it over 0.3 eV at its one k-point. The others are averaged in, and the mean is unsound if they are the majority.", "By our own rule, a cell is partly crystallised if its cations' strongest Bragg peak is over half a perfect crystal's. Glassy ones have 0.15 to 0.4 of it, and some lie between.", "The hybrid's gaps of these glasses can miss those of real films by about 2 eV either way. Silica's is 9.9 eV against a measured 8.9 (Afanas'ev and Stesmans, 2000).", "The quick quench leaves defects in some films, such as molecules of water, or silicon with under four anions."], "this_stack": {"electron_barrier_ev": -1.698, "hole_barrier_ev": 3.384, "r2scan_gap_at_one_k_point_ev": 0.11}, "mean_of_all_stacks": {"electron_barrier_ev": -1.547, "hole_barrier_ev": 3.233, "percent_with_a_gap": 62.5}, "partly_crystallised": false, "strongest_bragg_peak_of_the_cations": 0.22, "closest_pair_across_without_hydrogen": {"atoms": "Se–O", "angstrom": 2.8}, "hydrogens_on_no_anion": 0, "quench_ps": 15.3, "structure_from_learned_potential": {"lattice_angstrom": [[11.46, 0.0, 0.0], [-5.73, 9.924, 0.0], [0.0, 0.0, 25.413]], "sites_fractional": [["Mo", 0.1719, 0.6768, 0.0559], ["Se", 0.8411, 0.3463, 0.9914], ["Se", 0.8391, 0.3438, 0.1221], ["Mo", 0.3392, 0.0113, 0.057], ["Se", 0.004, 0.6756, 0.9922], ["Se", 0.0064, 0.6779, 0.1223], ["Mo", 0.1737, 0.1793, 0.0585], ["Se", 0.84, 0.8438, 0.991], ["Se", 0.8388, 0.8451, 0.1215], ["Mo", 0.3401, 0.5117, 0.0569], ["Se", 0.0096, 0.1799, 0.9917], ["Se", 0.0045, 0.1777, 0.1225], ["Mo", 0.5054, 0.8443, 0.055], ["Se", 0.1738, 0.5105, 0.9913], ["Se", 0.1729, 0.5119, 0.122], ["Mo", 0.5064, 0.3452, 0.0576], ["Se", 0.1736, 0.0142, 0.9934], ["Se", 0.1722, 0.0099, 0.1228], ["Mo", 0.6722, 0.6781, 0.0562], ["Se", 0.3398, 0.3442, 0.9923], ["Se", 0.3409, 0.3466, 0.1231], ["Mo", 0.8414, 0.012, 0.0557], ["Se", 0.5053, 0.6767, 0.9903], ["Se", 0.5063, 0.6808, 0.121], ["Mo", 0.674, 0.1791, 0.0559], ["Se", 0.338, 0.8454, 0.9903], ["Se", 0.3383, 0.8431, 0.1203], ["Mo", 0.8386, 0.5106, 0.0573], ["Se", 0.5057, 0.1787, 0.9917], ["Se", 0.5072, 0.1776, 0.1223], ["Mo", 0.0055, 0.8442, 0.057], ["Se", 0.6722, 0.5105, 0.9919], ["Se", 0.6726, 0.513, 0.1223], ["Mo", 0.0067, 0.3451, 0.0569], ["Se", 0.6741, 0.0121, 0.9905], ["Se", 0.6742, 0.0114, 0.1192], ["O", 0.8135, 0.1004, 0.4731], ["Sn", 0.3213, 0.4985, 0.2832], ["O", 0.9271, 0.2326, 0.6845], ["O", 0.634, 0.9162, 0.7811], ["O", 0.4528, 0.4052, 0.6122], ["O", 0.49, 0.9772, 0.5819], ["O", 0.7812, 0.1636, 0.579], ["O", 0.0015, 0.8001, 0.7174], ["Sn", 0.7159, 0.2834, 0.8081], ["O", 0.5136, 0.1941, 0.3025], ["Sn", 0.4803, 0.5785, 0.6524], ["O", 0.4444, 0.4313, 0.3156], ["O", 0.7747, 0.4692, 0.8241], ["O", 0.3797, 0.4227, 0.6996], ["O", 0.671, 0.2286, 0.393], ["Sn", 0.4075, 0.2518, 0.343], ["Sn", 0.5124, 0.8067, 0.2729], ["Zr", 0.4751, 0.9261, 0.817], ["O", 0.1549, 0.019, 0.776], ["O", 0.1725, 0.81, 0.5738], ["O", 0.7499, 0.5682, 0.344], ["O", 0.0719, 0.6708, 0.7983], ["O", 0.3016, 0.6661, 0.274], ["O", 0.8057, 0.829, 0.3694], ["O", 0.4732, 0.2832, 0.5117], ["O", 0.6204, 0.0696, 0.6849], ["O", 0.5118, 0.7435, 0.6893], ["O", 0.8727, 0.976, 0.7598], ["O", 0.2368, 0.1552, 0.2357], ["O", 0.8285, 0.2216, 0.7757], ["Sn", 0.6432, 0.0194, 0.5262], ["Sn", 0.7327, 0.7967, 0.7929], ["Sn", 0.837, 0.8588, 0.592], ["O", 0.3373, 0.527, 0.8158], ["O", 0.9422, 0.7614, 0.6096], ["Sn", 0.3873, 0.399, 0.4725], ["O", 0.5055, 0.8906, 0.2063], ["O", 0.0006, 0.9961, 0.4414], ["Sn", 0.1637, 0.5004, 0.4081], ["O", 0.0477, 0.3169, 0.4405], ["Sn", 0.5438, 0.6917, 0.5276], ["O", 0.203, 0.1163, 0.3489], ["O", 0.8012, 0.5186, 0.5554], ["Sn", 0.7882, 0.9819, 0.3367], ["O", 0.0347, 0.5435, 0.5299], ["O", 0.5065, 0.0593, 0.4888], ["O", 0.4105, 0.1829, 0.6954], ["O", 0.6213, 0.9539, 0.3902], ["Sn", 0.1116, 0.999, 0.2783], ["Sn", 0.6363, 0.6385, 0.3158], ["O", 0.3432, 0.5162, 0.5331], ["O", 0.42, 0.886, 0.3251], ["O", 0.6364, 0.6656, 0.5997], ["Sn", 0.5987, 0.4218, 0.5658], ["Sn", 0.1723, 0.4758, 0.5733], ["O", 0.503, 0.6197, 0.2497], ["Sn", 0.8638, 0.6172, 0.7654], ["O", 0.4729, 0.8101, 0.494], ["O", 0.6857, 0.8805, 0.5554], ["O", 0.6341, 0.7445, 0.4533], ["O", 0.6389, 0.1234, 0.8636], ["O", 0.1742, 0.3466, 0.2442], ["Sn", 0.8509, 0.2683, 0.426], ["O", 0.8613, 0.7865, 0.5218], ["Sn", 0.4767, 0.763, 0.4145], ["Sn", 0.5508, 0.2326, 0.4512], ["O", 0.129, 0.6537, 0.6765], ["O", 0.9691, 0.0767, 0.2925], ["O", 0.6461, 0.2917, 0.6026], ["Sn", 0.9803, 0.6947, 0.5342], ["Sn", 0.3357, 0.7423, 0.6854], ["O", 0.2711, 0.7, 0.3953], ["Zr", 0.2864, 0.233, 0.6493], ["Sn", 0.831, 0.8061, 0.445], ["O", 0.088, 0.4938, 0.8674], ["O", 0.0965, 0.8613, 0.8993], ["O", 0.2189, 0.2183, 0.4708], ["Zr", 0.7637, 0.0701, 0.7257], ["O", 0.6551, 0.7547, 0.8643], ["O", 0.1712, 0.4165, 0.3405], ["Sn", 0.016, 0.2715, 0.2959], ["O", 0.1607, 0.2072, 0.7167], ["O", 0.4873, 0.355, 0.413], ["Sn", 0.9366, 0.6284, 0.3729], ["Sn", 0.0219, 0.1571, 0.4877], ["O", 0.1952, 0.9305, 0.4857], ["O", 0.7513, 0.3056, 0.4872], ["Sn", 0.959, 0.1813, 0.6115], ["Sn", 0.5631, 0.0744, 0.341], ["O", 0.0374, 0.6102, 0.3136], ["Sn", 0.0267, 0.998, 0.7175], ["O", 0.7066, 0.8267, 0.281], ["O", 0.3571, 0.1179, 0.5953], ["Sn", 0.002, 0.4417, 0.6979], ["O", 0.9712, 0.0518, 0.5582], ["O", 0.5685, 0.5322, 0.508], ["Zr", 0.1104, 0.8528, 0.8221], ["O", 0.1525, 0.4723, 0.7455], ["O", 0.3136, 0.6007, 0.6264], ["O", 0.1052, 0.8323, 0.3724], ["Sn", 0.225, 0.6153, 0.8152], ["O", 0.7081, 0.6494, 0.7442], ["O", 0.3408, 0.7733, 0.7628], ["Sn", 0.2197, 0.7719, 0.316], ["O", 0.0221, 0.3019, 0.5398], ["Sn", 0.2707, 0.3777, 0.7655], ["O", 0.3605, 0.2925, 0.8045], ["O", 0.6679, 0.0272, 0.2902], ["O", 0.9943, 0.4202, 0.6182], ["Sn", 0.3352, 0.9787, 0.5404], ["O", 0.4987, 0.6879, 0.3453], ["O", 0.9462, 0.8397, 0.2524], ["O", 0.8744, 0.9897, 0.6546], ["O", 0.5422, 0.1486, 0.7782], ["O", 0.3502, 0.5318, 0.4308], ["O", 0.1384, 0.0171, 0.6536], ["O", 0.1669, 0.3028, 0.6153], ["O", 0.3223, 0.9758, 0.8206], ["O", 0.8817, 0.1813, 0.3605], ["O", 0.9022, 0.7776, 0.8161], ["O", 0.22, 0.9104, 0.2705], ["O", 0.8525, 0.4668, 0.7207], ["O", 0.3263, 0.9097, 0.6679], ["O", 0.9067, 0.6773, 0.4468], ["Sn", 0.1831, 0.0055, 0.4168], ["O", 0.9088, 0.3439, 0.2656], ["O", 0.3917, 0.0977, 0.4008], ["Sn", 0.8451, 0.3649, 0.5597], ["O", 0.9674, 0.4742, 0.4053], ["O", 0.3704, 0.7751, 0.8617], ["Sn", 0.4993, 0.1069, 0.6429], ["Sn", 0.3622, 0.1389, 0.7733], ["Sn", 0.1183, 0.8235, 0.6517], ["H", 0.2089, 0.2238, 0.2341], ["H", 0.8711, 0.8563, 0.2541], ["H", 0.5541, 0.9858, 0.2141], ["H", 0.9509, 0.4388, 0.2753], ["H", 0.0057, 0.8247, 0.9119], ["H", 0.7037, 0.1209, 0.8871], ["H", 0.5577, 0.7112, 0.8619], ["H", 0.016, 0.514, 0.8649]]}, "structure_after_r2scan": {"lattice_angstrom": [[11.46, 0.0, 0.0], [-5.73, 9.924, 0.0], [0.0, 0.0, 25.413]], "sites_fractional": [["Mo", 0.1684, 0.6981, 0.0582], ["Se", 0.8371, 0.3672, 0.9927], ["Se", 0.8351, 0.3645, 0.1241], ["Mo", 0.3355, 0.032, 0.0584], ["Se", 0.0009, 0.6966, 0.994], ["Se", 0.0028, 0.6988, 0.1245], ["Mo", 0.1691, 0.1994, 0.0595], ["Se", 0.8361, 0.8644, 0.9927], ["Se", 0.8351, 0.8658, 0.1236], ["Mo", 0.3362, 0.5321, 0.0587], ["Se", 0.0049, 0.2008, 0.993], ["Se", 0.0015, 0.1988, 0.1243], ["Mo", 0.5015, 0.866, 0.0571], ["Se", 0.1701, 0.532, 0.993], ["Se", 0.1695, 0.5327, 0.1243], ["Mo", 0.5026, 0.3659, 0.0589], ["Se", 0.1693, 0.0337, 0.9939], ["Se", 0.1691, 0.0315, 0.1246], ["Mo", 0.668, 0.6988, 0.0582], ["Se", 0.3356, 0.3651, 0.9935], ["Se", 0.3367, 0.3664, 0.1246], ["Mo", 0.838, 0.0328, 0.0575], ["Se", 0.5013, 0.6978, 0.9922], ["Se", 0.5022, 0.7014, 0.1231], ["Mo", 0.6694, 0.2001, 0.0574], ["Se", 0.3336, 0.8656, 0.992], ["Se", 0.3348, 0.8647, 0.1227], ["Mo", 0.8352, 0.5316, 0.0592], ["Se", 0.5015, 0.1996, 0.9927], ["Se", 0.5031, 0.1983, 0.1239], ["Mo", 0.0025, 0.8655, 0.0589], ["Se", 0.6688, 0.5319, 0.9933], ["Se", 0.6687, 0.5332, 0.1244], ["Mo", 0.0032, 0.3665, 0.0587], ["Se", 0.6705, 0.0329, 0.9923], ["Se", 0.6707, 0.0333, 0.1213], ["O", 0.8225, 0.0975, 0.472], ["Sn", 0.3257, 0.5001, 0.2824], ["O", 0.9252, 0.2358, 0.6817], ["O", 0.6268, 0.926, 0.7831], ["O", 0.4777, 0.4077, 0.6197], ["O", 0.4992, 0.9704, 0.5838], ["O", 0.7966, 0.1738, 0.5761], ["O", 0.0032, 0.7955, 0.7169], ["Sn", 0.6953, 0.2719, 0.8144], ["O", 0.515, 0.1867, 0.3035], ["Sn", 0.5305, 0.5816, 0.6667], ["O", 0.4497, 0.434, 0.3141], ["O", 0.7434, 0.4582, 0.8108], ["O", 0.3785, 0.4195, 0.7018], ["O", 0.674, 0.2209, 0.3922], ["Sn", 0.3967, 0.2446, 0.3328], ["Sn", 0.5137, 0.8063, 0.2719], ["Zr", 0.4504, 0.9067, 0.816], ["O", 0.1293, 0.0162, 0.7793], ["O", 0.1829, 0.8015, 0.5767], ["O", 0.7532, 0.5681, 0.3373], ["O", 0.0525, 0.6549, 0.7966], ["O", 0.3005, 0.6615, 0.2717], ["O", 0.8104, 0.8319, 0.3683], ["O", 0.4821, 0.2763, 0.5102], ["O", 0.6176, 0.0607, 0.6879], ["O", 0.5316, 0.7387, 0.7023], ["O", 0.8518, 0.9596, 0.7519], ["O", 0.2729, 0.1772, 0.2579], ["O", 0.8208, 0.2348, 0.7765], ["Sn", 0.654, 0.0201, 0.5269], ["Sn", 0.6945, 0.7794, 0.7773], ["Sn", 0.8487, 0.8584, 0.5898], ["O", 0.3201, 0.5135, 0.8176], ["O", 0.9547, 0.763, 0.6093], ["Sn", 0.3994, 0.3941, 0.4721], ["O", 0.5017, 0.8952, 0.2082], ["O", 0.0102, 0.9884, 0.4423], ["Sn", 0.1695, 0.4958, 0.4096], ["O", 0.052, 0.31, 0.4387], ["Sn", 0.5543, 0.686, 0.5308], ["O", 0.2018, 0.1022, 0.3548], ["O", 0.8115, 0.5066, 0.5603], ["Sn", 0.7879, 0.9796, 0.3356], ["O", 0.0414, 0.5544, 0.5183], ["O", 0.5146, 0.0555, 0.491], ["O", 0.4085, 0.1724, 0.6996], ["O", 0.6189, 0.9451, 0.3918], ["Sn", 0.1128, 0.9981, 0.2818], ["Sn", 0.6385, 0.6385, 0.3126], ["O", 0.357, 0.5115, 0.5335], ["O", 0.416, 0.8758, 0.324], ["O", 0.6535, 0.6775, 0.6035], ["Sn", 0.6073, 0.4035, 0.5676], ["Sn", 0.2039, 0.4681, 0.5811], ["O", 0.5056, 0.6212, 0.2473], ["Sn", 0.8466, 0.6025, 0.7548], ["O", 0.478, 0.7995, 0.4962], ["O", 0.7, 0.8818, 0.5527], ["O", 0.6377, 0.7314, 0.4539], ["O", 0.6418, 0.1405, 0.8741], ["O", 0.184, 0.341, 0.2441], ["Sn", 0.8551, 0.2624, 0.4234], ["O", 0.8712, 0.7816, 0.5204], ["Sn", 0.4808, 0.7528, 0.4168], ["Sn", 0.5483, 0.2192, 0.4482], ["O", 0.1439, 0.6541, 0.6784], ["O", 0.9768, 0.0753, 0.2923], ["O", 0.6385, 0.2751, 0.6095], ["Sn", 0.9886, 0.6938, 0.5353], ["Sn", 0.3529, 0.7384, 0.6863], ["O", 0.2771, 0.6931, 0.3963], ["Zr", 0.2991, 0.2321, 0.6519], ["Sn", 0.8355, 0.8017, 0.4433], ["O", 0.067, 0.4754, 0.8677], ["O", 0.0603, 0.8571, 0.8919], ["O", 0.228, 0.2177, 0.4757], ["Zr", 0.7656, 0.0815, 0.7296], ["O", 0.6195, 0.7135, 0.8473], ["O", 0.1766, 0.4156, 0.3401], ["Sn", 0.0232, 0.2703, 0.295], ["O", 0.1584, 0.2028, 0.7147], ["O", 0.4754, 0.331, 0.4093], ["Sn", 0.934, 0.6163, 0.3703], ["Sn", 0.0314, 0.154, 0.4862], ["O", 0.197, 0.9154, 0.4884], ["O", 0.7628, 0.304, 0.4849], ["Sn", 0.964, 0.1786, 0.6104], ["Sn", 0.5514, 0.0612, 0.3446], ["O", 0.0345, 0.605, 0.3092], ["Sn", 0.02, 0.9932, 0.7145], ["O", 0.7103, 0.8276, 0.279], ["O", 0.3576, 0.108, 0.5958], ["Sn", 0.0059, 0.4465, 0.6941], ["O", 0.9814, 0.0531, 0.5566], ["O", 0.5793, 0.5245, 0.5121], ["Zr", 0.0744, 0.8346, 0.8166], ["O", 0.1385, 0.4576, 0.7469], ["O", 0.3471, 0.6068, 0.63], ["O", 0.1083, 0.8171, 0.3729], ["Sn", 0.2032, 0.5986, 0.816], ["O", 0.6854, 0.6318, 0.7242], ["O", 0.3382, 0.7505, 0.7636], ["Sn", 0.2176, 0.764, 0.3141], ["O", 0.0407, 0.311, 0.5392], ["Sn", 0.2611, 0.3681, 0.7658], ["O", 0.3488, 0.2805, 0.8045], ["O", 0.6644, 0.0239, 0.2926], ["O", 0.0241, 0.4379, 0.6145], ["Sn", 0.3426, 0.9683, 0.5422], ["O", 0.5028, 0.6859, 0.3445], ["O", 0.9579, 0.8513, 0.2449], ["O", 0.8872, 0.9907, 0.6512], ["O", 0.5187, 0.1281, 0.7894], ["O", 0.3578, 0.5245, 0.4307], ["O", 0.1485, 0.0129, 0.6566], ["O", 0.1736, 0.2936, 0.6163], ["O", 0.2868, 0.9405, 0.8087], ["O", 0.887, 0.1781, 0.3584], ["O", 0.8623, 0.7529, 0.8023], ["O", 0.2214, 0.9111, 0.2726], ["O", 0.8536, 0.4756, 0.7046], ["O", 0.3378, 0.9049, 0.671], ["O", 0.8965, 0.6647, 0.4415], ["Sn", 0.1902, 0.9871, 0.4181], ["O", 0.9191, 0.3407, 0.261], ["O", 0.3966, 0.0682, 0.4013], ["Sn", 0.8857, 0.3769, 0.5494], ["O", 0.9706, 0.4659, 0.4011], ["O", 0.3419, 0.7613, 0.8625], ["Sn", 0.501, 0.1004, 0.6442], ["Sn", 0.3409, 0.1209, 0.7749], ["Sn", 0.1299, 0.8213, 0.6533], ["H", 0.2412, 0.2414, 0.2472], ["H", 0.8806, 0.8649, 0.2463], ["H", 0.5558, 0.9901, 0.2165], ["H", 0.9577, 0.4355, 0.271], ["H", 0.9799, 0.8319, 0.9119], ["H", 0.7108, 0.1476, 0.8979], ["H", 0.5218, 0.6587, 0.8477], ["H", 0.0048, 0.5085, 0.8717]]}, "definitions": "The barrier for holes is the channel's valence edge less the insulator's, and that for electrons is the insulator's conduction edge less the channel's. By our own rule, the glass's valence edge passes over one filled level for every 20 anions, which in oxides usually puts it 0.2 to 0.7 eV under the highest, and with nitrogen can put it further. Its conduction edge passes over up to as many empty levels that are spread over fewer than ten atoms.", "run_times": ["r²SCAN and HSE06 on the channel in our DFT code, 2 runs (3 to 12 atoms): 10 to 58 s each on 16 vCPUs (AMD EPYC).", "melt, quench and vibrations of the glass with PET-MAD, 6 runs (111 atoms): 1,731 to 2,697 s each on 4 vCPUs (AMD EPYC).", "r²SCAN relaxation of the glass in our DFT code, 6 runs (111 atoms): 116 to 517 s each on 16 vCPUs (AMD EPYC, Intel Xeon).", "levels of the glass in our DFT code, once with HSE06 and twice with dielectric-dependent PBE0, 6 runs (111 atoms): 345 to 764 s each on 16 vCPUs (AMD EPYC, Intel Xeon).", "melt and quench of the film with PET-MAD, 16 runs (141 atoms): 1,997 to 3,163 s each on 4 vCPUs (AMD EPYC).", "relaxation of the sheet on the film with PET-MAD and D3, 16 runs (177 atoms): 268 to 805 s each on 4 vCPUs (AMD EPYC, Intel Xeon).", "r²SCAN+rVV10 relaxation of the stack in our DFT code, 16 runs (177 atoms): 80 to 367 s each on 16 vCPUs (AMD EPYC, Intel Xeon)."]}